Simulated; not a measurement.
{"formula": "CaCu4Ag", "space_group": "F-43m", "property": "plasma frequency and Fermi velocity", "method": {"name": "r²SCAN", "program": "The DFT code and BoltzTraP2 26.3.1", "known_error": "In our tests on 28 metals, its plasma frequencies missed the measured ones by 13% in the median and were mostly too high, most of all in the magnets Fe and FeSn, at 1.7 and 2.6 times the measured."}, "notes": ["BoltzTraP2 interpolated the bands from 195 irreducible k-points. The sums over the Fermi surface are at 300 K, without spin–orbit coupling. The plasma frequency is Drude's, unscreened. All electrons are taken to have one mean free path λ, which isn't calculated. Correlations that make electrons heavier are left out."], "values": {"plasma_frequency_eV": 5.47, "rms_fermi_velocity_1e5_m_per_s": 6.18, "resistivity_times_mean_free_path_1e-16_ohm_m2": 11.8}, "structure": {"cell": {"a": 7.108}, "sites": [["Ca", "4a", 0, 0, 0], ["Cu", "16e", 0.624, 0.624, 0.624], ["Ag", "4c", 0.25, 0.25, 0.25]], "relaxed_in": "r²SCAN", "starting_structure": "a calculated one from the Alexandria database"}, "ground_state": {"method": "r²SCAN", "program": "dft", "energy_above_hull_meV_per_atom": 24, "magnetic_order": "none"}, "notes_on_the_results": {"notes": ["On their own k-mesh, these sums have 0.45 states per eV and atom at the Fermi level."]}, "run_times": {"this_property": ["r²SCAN single point with band energies, 5 runs (6 atoms, 8×8×8 k-mesh): from 6 s (bands at 35 k-points) to 26 s (bands at 320 k-points) on 4 vCPUs (AMD EPYC), summing to 87 s.", "BoltzTraP2, band interpolation and Boltzmann transport, 3 runs (6 atoms, 4 bands): from 7 s (35 irreducible k-points) to 9 s (195 irreducible k-points) on 4 vCPUs (AMD EPYC), summing to 23 s.", "Together these used 7.3 vCPU-minutes."]}}